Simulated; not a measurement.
{"formula": "Li2TiGeO5", "space_group": "P4/nmm", "property": "the electronic permittivity and Born charges in a chosen functional, on the same structure", "method": {"name": "the electrons' response, starting from the crystal as relaxed in r²SCAN", "program": "our DFT code", "settings": {"functional": "pbesol"}, "run_in": "PBEsol", "as_run": ["Our DFT code calculated the response to a field by perturbation theory in PBEsol, on the structure from r²SCAN."], "by_quantity": ["birefringence: PBEsol, on the structure from r²SCAN, of the electrons alone, at long wavelengths; in size", "electronic permittivity: PBEsol, on the structure from r²SCAN", "refractive index: PBEsol, on the structure from r²SCAN, of the electrons alone, at long wavelengths"], "in_general": "Perturbation theory in the chosen functional, with no U, gives the electrons' response to a uniform field, with local fields and exchange and correlation. The structure and magnetic order stay the ground state's, so a difference between functionals is the electrons' alone. Against about 20 crystals' measurements, the mean permittivity in PBEsol was typically 10% high, in r²SCAN 4% high and in HSE06 2% off, more at narrow gaps. Our DFT code, or in a repeat VASP, gives the permittivity and the Born charges, and our own scripts impose the crystal's symmetry and the charges' sum rule, and take square roots for the indices."}, "notes": ["Our DFT code calculated the response to a field by perturbation theory in PBEsol, on the structure from r²SCAN."], "values": {"electronic_permittivity_in_PBEsol": 3.75, "refractive_index_in_PBEsol": 1.937, "birefringence_in_PBEsol": 0.091}, "structure": {"origin_choice": 2, "cell": {"a": 6.603, "c": 4.432}, "sites": [["Li", "4d", 0, 0, 0], ["Ti", "2c", 0.25, 0.25, 0.3914], ["Ge", "2b", 0.75, 0.25, 0.5], ["O", "2c", 0.25, 0.25, 0.7756], ["O", "8i", 0.25, 0.5367, 0.2662]], "relaxed_in": "r²SCAN", "starting_structure": "a calculated one from the Materials Project"}, "notes_on_the_results": {"notes": ["Electronic permittivity ε∞, with the ions held: 3.87 in the plane of a and b and 3.52 along c, with a mean of 3.75. Well below the gap and above the vibrations, the mean gives a refractive index of 1.937, and the birefringence is 0.091, with the lower index for a field along c.", "Born charges in e, as means over directions: Li +1.14 (principal values +0.96, +1.08 and +1.38), Ti +4.18 (principal values +3.40, +4.57 and +4.57), Ge +3.44 (principal values +2.32, +4.00 and +4.00), O1 −1.72 (principal values −3.03, −1.06 and −1.06), O2 −2.05 (principal values −3.36, −1.44 and −1.34)."]}, "run_times": {"this_calculation": ["Our DFT code, PBEsol single point (18 atoms, 48 k-points): 10 s on 4 vCPUs (Intel Xeon).", "Our DFT code, PBEsol DFPT permittivity and Born charges with their ground state (18 atoms, 48 k-points, further k-points of its own for the field's response): 16 s on 4 vCPUs (Intel Xeon).", "Together these used 1.7 vCPU-minutes."]}}